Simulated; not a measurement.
{"material": "amorphous SiO₂/largely crystalline HfO₂ with an oxide layer of 75% Ba and 25% Sc", "family": "dipole layers between amorphous silica and largely crystalline hafnia", "design": {"dopant": "Ba", "codopant": "Sc", "share": 25}, "added_cations_1e14_per_cm2": {"Ba": 5.44, "Sc": 1.81}, "method": "Learned potentials made this structure. NEP89 quenched the two films, and PET-MAD relaxed them, and then, with every mass set to 25 u, melted the middle of the stack at 5000 K, held it at 3200 K for 4.5 ps, cooled it to 1400 K in 9 ps and then to 100 K, and relaxed it. r²SCAN at 500 eV (PAW, Γ point, dipole correction) then relaxed it for up to 12 steps, towards 0.12 eV/Å. Atoms tagged 0 stayed where the potentials put them, and those tagged 2 moved as one body. The undoped stacks' and crystalline oxides' values were calculated beforehand in the DFT code, with the same PAW files. A threshold shift is the vacuum step of a blank, which is the same stack with a layer of HfO₂, less this stack's.", "check_against_measurements": "This method missed its check: for six elements, differences between mean shifts were 0.32 V off, where 0.25 was allowed and predicting no change gives 0.44. That supports a large change's direction, and not its size. The other quantities are unchecked. No measured shift was compared for Ba. Measured with Sc alone, in other stacks: −0.05 V for a whole film of its oxide, with fixed charge taken out (Adachi et al., ECS Transactions 11(4), 157, 2007).", "limits": "There is no silicon channel, gate metal or fixed charge, and the layer was put at the interface by hand. The potentials have no explicit long-range electrostatics. PET-MAD's energies favour large dipoles more than r²SCAN's do, so it probably exaggerates differences between layers. The slab's free faces can set its gap. The melt's height is fixed by an assumed volume for each oxide, which the added thickness mostly repeats.", "note": "This is one small glass. Its step scatters from glass to glass by 0.6 to 1.2 V, depending on the layer, so only the mean of many is a prediction. A state's shares are as the DFT code divides it among the atoms, and another division would give other shares.", "zero_of_the_shifts": "The blank only adds HfO₂ to HfO₂, which should shift nothing, yet its vacuum step lies 0.26 ± 0.05 V from that of the stack with no layer, for an unknown cause. So the zero of these shifts is unsure by about that much, and those from the blank were mostly more negative than the measured ones.", "threshold_shift_of_all_cells_V": {"mean": -1.13, "standard_error": 0.088, "cells": 126, "mean_from_the_stack_with_no_layer": -0.873}, "r2SCAN": {"vacuum_step_hafnia_less_silica_eV": 0.283, "slab_gap_eV": 3.989, "highest_filled_state_shares": {"O": 0.93, "Si": 0.0, "Hf": 0.06, "Ba": 0.01, "Sc": 0.0}, "lowest_empty_state_shares": {"O": 0.67, "Si": 0.25, "Hf": 0.01, "Ba": 0.04, "Sc": 0.03}, "threshold_shift_V": -0.737, "largest_force_left_eV_per_angstrom": 0.085, "dopants": {"Ba": {"effective_coordination_number": 6.42, "oxygen_bond_angstrom": 2.73, "share_of_its_oxygens_on_Si": 0.52, "share_of_its_oxygens_on_Hf": 0.55}, "Sc": {"effective_coordination_number": 5.21, "oxygen_bond_angstrom": 2.087, "share_of_its_oxygens_on_Si": 0.73, "share_of_its_oxygens_on_Hf": 0.27}}, "Si_O_Si_bridges": 42, "oxygens_on_one_Si": 12, "O_O_bonds": 0}, "structure_from_the_learned_potentials": {"cell_angstrom": [10.5, 10.5, 30.0], "elements": "O O Si Si Si O O O Si O O Si O O Si O Si O Si Si O O O O O Si O Si O O O O Si O Si Si O O Si O O O O Si O O O O O O Si O O Si O O O O O O Si O Si O Si Si O O O Si Si O O O O O O O Hf O O Hf O Hf O Hf Hf O Hf O Hf Hf O O Hf O O O Hf O O O O O O Hf O O Hf O O Hf O O Hf O Hf O Hf O Hf Hf Hf O Hf O Hf O O O Hf O O O O O O O O O Hf O O Hf O O Ba Ba O O Sc Sc Ba Ba Ba O Ba O O O O", "tags": "11100011100110011011101000011110000000100010011110101111001111101011100022111121112122111221121122212221122111211111211112212211121212112211111211111111111111111", "positions_angstrom": [[4.989, 9.395, 11.147], [9.5, 0.834, 10.837], [0.82, 6.479, 11.265], [5.177, 0.056, 7.101], [10.236, 8.836, 7.487], [8.065, 0.122, 8.8], [10.4, 3.754, 18.899], [1.649, 10.217, 10.611], [5.941, 2.524, 11.831], [1.141, 4.42, 7.88], [4.697, 5.555, 5.92], [5.953, 8.78, 15.326], [8.578, 1.646, 15.884], [2.021, 5.082, 5.516], [1.091, 3.98, 6.314], [3.941, 7.414, 12.486], [4.324, 8.956, 12.574], [6.965, 6.523, 7.064], [9.139, 10.13, 9.902], [4.894, 4.679, 9.761], [1.286, 6.459, 9.681], [5.476, 10.496, 8.664], [7.937, 6.813, 9.453], [4.266, 1.364, 6.702], [8.49, 2.088, 7.071], [3.159, 6.142, 6.046], [2.283, 10.496, 5.73], [5.147, 0.246, 10.236], [1.168, 5.024, 11.835], [1.542, 2.406, 10.471], [5.25, 9.169, 13.878], [9.384, 10.019, 6.691], [2.674, 8.983, 6.244], [4.204, 9.258, 6.821], [2.622, 1.268, 6.714], [8.585, 3.684, 6.727], [8.774, 4.814, 7.908], [2.877, 6.382, 7.633], [2.213, 1.073, 9.898], [6.706, 0.15, 6.494], [2.934, 7.616, 5.362], [1.292, 8.655, 7.075], [0.532, 10.402, 13.086], [8.154, 0.487, 7.222], [1.854, 2.555, 6.136], [8.475, 8.983, 10.898], [3.24, 4.601, 9.568], [7.335, 2.833, 12.597], [5.131, 5.884, 10.828], [9.471, 7.399, 7.294], [4.611, 5.961, 12.398], [7.084, 4.106, 6.136], [7.453, 7.177, 12.228], [0.742, 1.375, 13.916], [6.287, 1.059, 11.071], [7.086, 7.633, 14.857], [10.009, 3.853, 5.881], [5.543, 4.683, 8.284], [2.954, 9.752, 12.827], [9.686, 6.489, 11.244], [8.379, 7.362, 10.917], [5.78, 5.802, 13.531], [1.527, 9.554, 12.087], [2.164, 1.002, 8.274], [7.255, 6.469, 13.685], [2.068, 5.464, 8.696], [4.589, 2.461, 12.668], [3.796, 1.134, 10.28], [5.61, 3.433, 10.481], [8.352, 6.4, 7.926], [6.032, 5.204, 6.81], [10.206, 9.215, 9.067], [9.357, 3.373, 22.993], [1.851, 10.234, 22.375], [2.488, 1.718, 20.756], [10.261, 6.58, 18.902], [7.54, 8.903, 21.088], [8.028, 0.923, 20.751], [3.293, 8.634, 22.823], [2.953, 8.251, 20.772], [0.313, 8.847, 20.179], [7.049, 2.348, 19.827], [9.935, 8.717, 24.638], [5.846, 3.944, 21.929], [1.881, 1.639, 24.299], [3.062, 1.597, 22.637], [3.736, 8.388, 18.617], [4.961, 5.818, 21.752], [1.104, 3.447, 20.451], [4.11, 3.416, 22.789], [8.668, 1.454, 22.789], [1.19, 10.175, 17.016], [2.579, 8.747, 16.977], [6.792, 4.79, 23.534], [6.136, 10.334, 21.575], [2.431, 5.109, 20.741], [9.748, 7.067, 22.752], [7.194, 7.78, 24.564], [5.919, 6.654, 23.613], [9.759, 3.927, 16.193], [9.862, 10.209, 22.498], [1.486, 3.589, 22.5], [1.962, 8.685, 24.453], [10.454, 1.852, 21.091], [9.856, 2.18, 13.612], [0.608, 6.96, 24.213], [1.705, 6.849, 22.514], [5.33, 1.178, 20.152], [6.147, 7.381, 20.545], [10.313, 8.904, 16.747], [1.874, 5.064, 24.522], [6.608, 1.44, 16.465], [1.93, 2.323, 13.375], [3.979, 4.911, 17.082], [1.165, 7.018, 20.398], [1.111, 0.971, 15.463], [8.701, 5.277, 22.754], [4.684, 1.576, 17.224], [3.764, 1.632, 18.985], [5.373, 9.109, 19.74], [3.724, 5.025, 18.993], [3.005, 5.21, 22.814], [0.493, 3.422, 24.194], [7.917, 3.696, 18.398], [8.364, 8.577, 23.159], [9.877, 1.457, 24.481], [0.901, 0.195, 20.505], [2.561, 3.261, 18.836], [6.59, 2.128, 22.243], [7.361, 10.37, 23.157], [9.445, 2.502, 17.522], [9.898, 5.248, 24.534], [2.607, 10.452, 18.895], [5.378, 8.425, 22.376], [7.394, 6.763, 22.161], [4.923, 6.684, 19.024], [3.923, 6.8, 23.875], [4.289, 0.058, 23.061], [7.716, 4.211, 20.973], [5.21, 3.708, 19.85], [8.959, 5.178, 19.492], [6.511, 3.181, 15.522], [7.545, 6.627, 19.259], [0.669, 10.307, 24.087], [10.211, 5.168, 21.112], [8.32, 5.409, 14.182], [9.586, 3.344, 11.055], [6.403, 5.699, 16.89], [3.561, 4.875, 12.849], [5.247, 8.256, 16.658], [8.483, 3.389, 14.675], [2.64, 3.408, 11.894], [8.577, 9.183, 18.682], [8.15, 0.159, 13.061], [0.868, 6.559, 16.645], [1.164, 7.961, 11.92], [3.822, 3.246, 15.078], [0.115, 0.849, 18.401], [7.568, 1.249, 18.202], [6.742, 10.178, 15.561], [2.4, 6.747, 18.756]]}, "structure_after_r2SCAN": {"cell_angstrom": [10.5, 10.5, 30.0], "elements": "O O Si Si Si O O O Si O O Si O O Si O Si O Si Si O O O O O Si O Si O O O O Si O Si Si O O Si O O O O Si O O O O O O Si O O Si O O O O O O Si O Si O Si Si O O O Si Si O O O O O O O Hf O O Hf O Hf O Hf Hf O Hf O Hf Hf O O Hf O O O Hf O O O O O O Hf O O Hf O O Hf O O Hf O Hf O Hf O Hf Hf Hf O Hf O Hf O O O Hf O O O O O O O O O Hf O O Hf O O Ba Ba O O Sc Sc Ba Ba Ba O Ba O O O O", "tags": "11100011100110011011101000011110000000100010011110101111001111101011100022111121112122111221121122212221122111211111211112212211121212112211111211111111111111111", "positions_angstrom": [[4.89, 9.226, 10.964], [9.516, 0.809, 10.828], [0.779, 6.492, 11.224], [5.177, 0.056, 7.101], [10.236, 8.836, 7.487], [8.065, 0.122, 8.8], [10.399, 3.689, 18.586], [1.617, 10.205, 10.586], [5.945, 2.478, 11.692], [1.141, 4.42, 7.88], [4.697, 5.555, 5.92], [5.989, 8.702, 15.12], [8.533, 1.57, 15.583], [2.021, 5.082, 5.516], [1.091, 3.98, 6.314], [3.862, 7.289, 12.347], [4.301, 8.816, 12.426], [6.965, 6.523, 7.064], [9.13, 10.113, 9.902], [4.895, 4.513, 9.745], [1.285, 6.481, 9.653], [5.476, 10.496, 8.664], [7.887, 6.82, 9.412], [4.266, 1.364, 6.702], [8.49, 2.088, 7.071], [3.159, 6.142, 6.046], [2.283, 10.496, 5.73], [5.094, 0.16, 10.225], [1.139, 5.037, 11.769], [1.536, 2.413, 10.44], [5.315, 9.025, 13.649], [9.384, 10.019, 6.691], [2.674, 8.983, 6.244], [4.204, 9.258, 6.821], [2.622, 1.268, 6.714], [8.585, 3.684, 6.727], [8.774, 4.814, 7.908], [2.877, 6.382, 7.633], [2.194, 1.066, 9.9], [6.706, 0.15, 6.494], [2.934, 7.616, 5.362], [1.292, 8.655, 7.075], [0.552, 10.375, 13.077], [8.154, 0.487, 7.222], [1.854, 2.555, 6.136], [8.449, 8.966, 10.88], [3.232, 4.559, 9.536], [7.332, 2.8, 12.45], [5.093, 5.521, 10.998], [9.471, 7.399, 7.294], [4.505, 5.826, 12.513], [7.084, 4.106, 6.136], [7.304, 7.079, 12.061], [0.73, 1.399, 13.807], [6.193, 0.899, 11.172], [7.21, 7.636, 14.679], [10.009, 3.853, 5.881], [5.543, 4.683, 8.284], [2.974, 9.663, 12.755], [9.651, 6.499, 11.185], [8.332, 7.353, 10.866], [5.711, 5.822, 13.609], [1.52, 9.538, 12.057], [2.164, 1.002, 8.274], [7.225, 6.43, 13.548], [2.068, 5.464, 8.696], [4.565, 2.686, 12.456], [3.768, 1.072, 10.287], [5.718, 3.201, 10.211], [8.352, 6.4, 7.926], [6.032, 5.204, 6.81], [10.206, 9.215, 9.067], [9.39, 3.401, 22.66], [1.884, 10.261, 22.042], [2.409, 1.707, 20.445], [10.294, 6.542, 18.503], [7.584, 8.912, 20.749], [8.036, 0.928, 20.43], [3.327, 8.662, 22.49], [2.979, 8.25, 20.451], [0.288, 8.817, 19.876], [7.055, 2.374, 19.539], [9.968, 8.745, 24.305], [5.883, 3.977, 21.613], [1.915, 1.666, 23.966], [3.096, 1.625, 22.304], [3.739, 8.379, 18.354], [4.987, 5.838, 21.436], [1.109, 3.44, 20.136], [4.144, 3.443, 22.456], [8.701, 1.482, 22.456], [1.233, 10.166, 16.82], [2.626, 8.755, 16.669], [6.825, 4.818, 23.201], [6.172, 10.331, 21.248], [2.434, 5.105, 20.408], [9.781, 7.095, 22.419], [7.227, 7.808, 24.232], [5.952, 6.682, 23.28], [9.741, 3.854, 15.911], [9.895, 10.236, 22.165], [1.519, 3.617, 22.167], [1.996, 8.713, 24.12], [10.395, 1.903, 20.855], [9.876, 2.193, 13.41], [0.641, 6.988, 23.88], [1.738, 6.877, 22.182], [5.309, 1.206, 19.906], [6.18, 7.384, 20.218], [10.372, 8.919, 16.442], [1.907, 5.092, 24.19], [6.586, 1.403, 16.242], [1.965, 2.251, 13.244], [3.912, 4.957, 16.782], [1.143, 6.999, 20.06], [1.06, 1.1, 15.382], [8.734, 5.305, 22.421], [4.681, 1.504, 16.994], [3.739, 1.578, 18.74], [5.419, 9.114, 19.395], [3.712, 5.024, 18.705], [3.038, 5.238, 22.481], [0.527, 3.45, 23.861], [7.928, 3.668, 18.068], [8.397, 8.604, 22.826], [9.91, 1.485, 24.148], [0.766, 0.19, 20.292], [2.585, 3.23, 18.52], [6.656, 2.18, 21.92], [7.394, 10.398, 22.824], [9.458, 2.439, 17.237], [9.931, 5.276, 24.201], [2.633, 10.4, 18.609], [5.411, 8.453, 22.043], [7.422, 6.792, 21.832], [4.924, 6.661, 18.754], [3.956, 6.828, 23.542], [4.322, 0.086, 22.728], [7.754, 4.246, 20.637], [5.241, 3.734, 19.53], [8.986, 5.172, 19.127], [6.465, 3.14, 15.31], [7.566, 6.62, 18.917], [0.702, 10.335, 23.754], [10.239, 5.22, 20.751], [8.312, 5.357, 13.929], [9.56, 3.324, 10.961], [6.367, 5.634, 16.639], [3.37, 4.896, 13.097], [5.258, 8.138, 16.404], [8.424, 3.351, 14.454], [2.619, 3.464, 11.866], [8.581, 9.119, 18.322], [8.207, 0.105, 13.096], [1.028, 6.59, 16.236], [1.104, 7.956, 11.912], [3.723, 3.115, 15.064], [0.109, 0.796, 18.209], [7.576, 1.226, 17.932], [6.711, 10.123, 15.37], [2.402, 6.743, 18.437]]}, "run_times": ["melt and quench of 2 cells with the learned potential PET-MAD, 64 runs (161 atoms): 2,143 to 4,355 s each on 4 vCPUs (AMD EPYC, Intel Xeon).", "r²SCAN relaxation, 127 runs (161 atoms): 105 to 1,159 s each on 16 vCPUs (AMD EPYC, Intel Xeon).", "HSE06 single point, 4 runs (161 atoms): 403 to 1,160 s each on 16 vCPUs (AMD EPYC, Intel Xeon)."]}